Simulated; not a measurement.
{"formula": "BaGdAuSe3", "space_group": "Cmcm", "property": "relaxed structure and formation energy", "method": {"name": "r²SCAN+rVV10", "program": "dft", "known_error": "On compounds with a large volume per atom in our tests, it missed measured formation enthalpies by 0.06 eV per atom and volumes by 1.7% on average. Its competing phases and elements may have used one too. Put on one zero, their energies agreed within 0.13 meV per atom in nine of ten, but about one magnetic run in fifty ended in another state."}, "notes": ["A learned potential took the relaxation's first steps, and DFT finished it. No distortion of lower symmetry was looked for, except any that an order of spins or orbitals brings, so the crystal may be unstable against one.", "The values with spin–orbit coupling rest on a further run, with no atom moved and the spins started along c. All the others leave it out.", "The hull is built from a list of measured and predicted phases of these elements, in the same method. Most of those were relaxed by a learned potential and then loosely by DFT, which in a few left the potential's cell as it was.", "In our tests the cohesive energies of 22 transition metals missed by 0.4 eV per atom on average, and a compound carries its elements' errors in proportion.", "A label such as Se1 counts that element's sites, in the structure's order.", "Our list of phases has no other structure of this formula, so none was compared.", "Its gap is called direct or indirect in the zone of the magnetic cell, which is twice as large as the crystal's primitive cell and folds its bands.", "The gap in r²SCAN+rVV10 is typically 20 to 30% too narrow, by our tests.", "r²SCAN+rVV10 can choose the wrong magnetic order, or give one to a crystal that really has none."], "values": {"formation_energy_eV_per_atom": -1.743, "energy_above_hull_meV_per_atom": 3, "cohesive_energy_eV_per_atom": 4.82, "band_gap_eV": 1.56, "gap_is_direct": false, "least_direct_gap_eV": 1.76, "density_g_per_cm3": 7.56, "volume_Å3_per_atom": 26.68, "magnetic_order": "antiferromagnetic", "kind_of_order_is_decided_in_this_method": true, "net_moment_μB_per_formula_unit": 0.0, "formation_energy_with_spin_orbit_eV_per_atom": -1.74, "band_gap_with_spin_orbit_eV": 1.5, "dimensions_of_bonding": 3, "is_polar": false, "nearest_neighbours_Å": {"Au–Se": 2.59, "Gd–Se": 2.9, "Ba–Se": 3.23}, "neighbours": {"Ba": "8 Se (2 at 3.23, 4 at 3.38 and 2 at 3.59 Å)", "Gd": "6 Se (2 at 2.90 and 4 at 2.94 Å) and 4 Au at 3.45 Å [GdSe₆ octahedron, angles 85 to 95°]", "Au": "4 Se (2 at 2.59 and 2 at 2.67 Å) and 4 Gd at 3.45 Å [AuSe₄ tetrahedron, angles 105 to 111°]", "Se1": "2 Au at 2.67 Å, 2 Gd at 2.90 Å and 2 Ba at 3.23 Å", "Se2": "1 Au at 2.59 Å, 2 Gd at 2.94 Å and 3 Ba (2 at 3.38 and 1 at 3.59 Å)"}, "shortest_distances_of_other_pairs_Å": {"Ba–Au": 3.68}, "lowest_mixture_of_other_formulas": [{"formula": "BaGd2Se4", "space_group": "Pnma", "share_of_atoms": 0.583, "formation_energy_eV_per_atom": -2.283, "structure_is_from": "the Materials Project"}, {"formula": "AuSe", "space_group": "C2/m", "share_of_atoms": 0.167, "formation_energy_eV_per_atom": -0.088, "structure_is_from": "the Materials Project"}, {"formula": "BaSe", "space_group": "Fm-3m", "share_of_atoms": 0.167, "formation_energy_eV_per_atom": -2.395, "structure_is_from": "the Materials Project"}, {"formula": "Au", "share_of_atoms": 0.083}], "energy_above_that_mixture_meV_per_atom": 3}, "measured": ["Measured at an unlisted temperature: a = 4.212 Å, b = 14.036 Å and c = 10.657 Å (Yang and Ibers, Journal of Solid State Chemistry, 1999; COD 1510592). The relaxed volume is 1.6% larger. In the measured cell, the relaxed fractional coordinates put every atom within 0.01 Å of its measured place.", "Measured: volume 26.25 Å³/atom (diffraction)."], "structure": {"cell": {"a": 4.235, "b": 14.117, "c": 10.712}, "sites": [["Ba", "4c", 0, 0.2484, 0.25], ["Gd", "4a", 0, 0, 0], ["Au", "4c", 0, 0.5356, 0.25], ["Se", "4c", 0, 0.9208, 0.25], ["Se", "8f", 0, 0.3607, 0.5507]], "relaxed_in": "r²SCAN+rVV10", "before_relaxation": {"source": "a measured one from the Crystallography Open Database", "space_group": "Cmcm", "cell": {"a": 4.212, "b": 14.036, "c": 10.657}, "sites": [["Ba", "4c", 0, 0.2486, 0.25], ["Gd", "4a", 0, 0, 0], ["Au", "4c", 0, 0.535, 0.25], ["Se", "4c", 0, 0.9208, 0.25], ["Se", "8f", 0, 0.3604, 0.5514]]}}, "notes_on_the_results": {"notes": ["The lowest orders that were compared lie within 1 meV per magnetic atom of each other, so in this method the crystal would order only below about 10 K, if at all, unless other pairs of spins couple more strongly.", "Through its 8 Se, Ba shares faces with 2 Ba, edges with 4 Ba, 6 Gd and 3 Au, and corners with 4 Gd and 4 Au. Through its 6 Se, Gd shares edges with 6 Ba, 2 Gd and 4 Au, and corners with 4 Ba and 2 Gd (Gd–Se–Gd 135°). Through its 4 Se, Au shares edges with 3 Ba and 4 Gd, and corners with 4 Ba and 2 Au (Au–Se–Au 105°).", "The formation energy is relative to bcc Ba, ferromagnetic hcp Gd, fcc Au and trigonal Se.", "The relaxed crystal is itself among the listed phases, one from the Materials Project, and the Materials Project or the COD lists a sample in its space group."]}, "run_times": {"relaxation_and_ground_state": ["r²SCAN+rVV10 single point, 3 runs (12 atoms, 48 k-points, spin-polarised): from 25 s (light settings) to 34 s on 4 vCPUs (AMD EPYC), summing to 84 s.", "r²SCAN+rVV10 single point, 10 runs (spin-polarised): from 8 s (12 atoms, 48 k-points, light settings) to 46 s (24 atoms, 72 k-points) on 16 vCPUs (AMD EPYC), summing to 3.2 min.", "r²SCAN+rVV10 relaxation (12 atoms, 48 k-points, spin-polarised, 5 steps): 15 s on 16 vCPUs (AMD EPYC).", "r²SCAN+rVV10 single point with band energies, 4 runs (24 atoms, spin-polarised): from 21 s (12 k-points, bands at 11 k-points) to 86 s (72 k-points, bands at 68 k-points) on 16 vCPUs (AMD EPYC), summing to 3.6 min.", "r²SCAN+rVV10+SOC single point with band energies (24 atoms, 12 k-points, bands at 11 k-points): 12 min on 16 vCPUs (AMD EPYC).", "Together these used 5.1 vCPU-hours."]}}